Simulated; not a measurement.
{"formula": "V5Mn4Ga", "space_group": "P4/mmm", "property": "Bader charges", "method": {"name": "r²SCAN, with Bader's analysis of the density", "program": "our DFT code", "known_error": "In our tests on over 100 crystals, our DFT code's and VASP's mean charges of an element differed by 0.01 e in the median, and by about 0.3 e at most, in perchlorates, where our DFT code's match a calculation with all the electrons."}, "notes": ["A Bader charge is not an oxidation state: in a salt it's usually smaller, and in an alloy it also counts how the atoms share the space.", "Our own script averages the atoms' charges, and gives any maximum of the density on a bond between two like atoms of a non-metal or metalloid to those atoms.", "Electrons between the atoms, as in an electride, count as an atom's unless the density has a maximum there.", "The remaining notes are on the crystal's structure and ground state.", "r²SCAN can give a metal moments that are too large, or that the real one lacks, and can choose the wrong order.", "r²SCAN's large moments on V made several metals' volumes over 5% too large in our tests."], "caution": "The crystal's structure or ground state is in some doubt; see the notes after the results.", "structure": {"cell": {"a": 3.019, "c": 14.972}, "sites": [["V", "1a", 0, 0, 0], ["V", "2g", 0, 0, 0.1973], ["V", "2g", 0, 0, 0.393], ["Mn", "2h", 0.5, 0.5, 0.0994], ["Mn", "2h", 0.5, 0.5, 0.2989], ["Ga", "1d", 0.5, 0.5, 0.5]], "relaxed_in": "r²SCAN", "starting_structure": "a calculated one from the Alexandria database"}, "values": {"mean_charges_e": {"V": 0.61, "Mn": -0.56, "Ga": -0.79}, "mean_basin_volumes_Å3": {"V": 11.8, "Mn": 15.0, "Ga": 17.2}}, "ground_state": {"method": "r²SCAN", "program": "our DFT code", "energy_above_hull_meV_per_atom": 48, "magnetic_order": "antiferromagnetic", "kind_of_order_is_decided_in_this_method": false}, "notes_on_the_results": {"notes": ["The remaining notes are on the crystal's structure and ground state.", "The magnetic order is undecided, since the lowest states are too close to rank with confidence."]}, "run_times": {"this_property": ["Our DFT code, r²SCAN single point with Bader charges (20 atoms, 338 k-points, spin-polarised): 96 s on 16 vCPUs (AMD EPYC)."]}}